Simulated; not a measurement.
{"formula": "CeGdO2S", "space_group": "P3m1", "property": "refractive index and optical absorption", "method": {"name": "r²SCAN by independent particles, moved to HSE06's gap, without excitons, local fields, phonons or spin–orbit coupling", "program": "dft", "known_error": "We have no test on magnets, and in our tests on 54 other crystals with direct gaps over 1.2 eV, it missed the refractive index measured below the gap by 3% on average."}, "notes": ["Spin–orbit coupling, which is left out, splits a partly filled f shell, and may change the gap and this spectrum markedly.", "The onsets share the error of HSE06's gap. We have no test on such magnets, and in our tests on 44 magnetic insulators of 3d metals HSE06 missed the measured gap by 0.7 eV on average.", "The remaining notes are on the crystal's structure and ground state.", "r²SCAN leaves the 4f electron of trivalent Ce at the Fermi level, which can make an insulator a metal. A partly filled 4f shell has several states in r²SCAN, and a calculation can end in one that is up to 0.1 eV per atom above the lowest.", "Beside the open 4f shell of trivalent Ce, Eu or Yb, the gap in r²SCAN usually opens at the 4f levels, and was 4 to 8 times too narrow in our tests on five oxides.", "r²SCAN can choose the wrong magnetic order, or give one to a crystal that really has none."], "caution": "Some of these results are doubtful; see the notes after them.", "values": {"refractive_index_at_long_wavelengths": 2.15, "electronic_permittivity": 4.61, "refractive_index_at_589_nm": 2.24, "refractive_index_at_589_nm_by_polarisation": {"across c": 2.25, "along c": 2.21}, "birefringence_at_long_wavelengths": 0.013, "birefringence_at_589_nm": 0.04, "abbe_number": 9.4, "onset_of_direct_absorption_at_1_per_μm_eV": 2.79, "onset_above_band_gap_eV": 0.05, "onset_of_direct_absorption_at_10_per_μm_eV": 2.84, "direct_absorption_at_589_nm_per_μm": 0, "efficiency_of_an_ideal_solar_cell_0.5_μm_thick_by_direct_absorption_percent": 6.7}, "structure": {"cell": {"a": 3.926, "c": 6.774}, "sites": [["Ce", "1a", 0, 0, 0], ["Gd", "1b", "1/3", "2/3", 0.4369], ["O", "1a", 0, 0, 0.3541], ["O", "1b", "1/3", "2/3", 0.0969], ["S", "1c", "2/3", "1/3", 0.7125]], "relaxed_in": "r²SCAN", "starting_structure": "a calculated one from the Open Quantum Materials Database"}, "ground_state": {"method": "r²SCAN", "program": "dft", "energy_above_hull_meV_per_atom": 10, "magnetic_order": "ferrimagnetic", "kind_of_order_is_decided_in_this_method": false}, "notes_on_the_results": {"notes": ["Every transition is moved up by 2.27 eV, which makes the least direct gap 2.79 eV, as in HSE06. The band gap in HSE06 is 2.73 eV, and without a phonon or the flip of a spin nothing is absorbed between the two.", "The transition across r²SCAN's least direct gap, at K, is weak: its Kane energy 2|p|²/m is 0.07 eV, as a mean over polarisations (0.10 across c and 0.00 along c). No transition at that point up to 3.0 eV higher has a mean Kane energy of 1 eV. But absorption is strong just above that gap, so the transition across the least direct gap doesn't describe the edge.", "The polarisations' onsets lie close together: their spread, from where one reaches 1 per μm to where all do, is 0.05 eV.", "Up to 10 eV, the mean ε₂, smoothed by 0.1 eV, has peaks of 2.3 at 2.9 eV, 0.75 at 3.8 eV, 0.27 at 4.8 eV and 4.6 at 6.8 eV.", "Sunlight (AM1.5G) offers 3.7 mA/cm² above the band gap of 2.73 eV, of which a film 500 nm thick on a mirror, with no reflection at its front, absorbs 3.0 by direct transitions. With only the radiative loss of a perfect absorber with that gap, a film's efficiency would be 6.7%. That is as uncertain as the absorption near the edge.", "The shift exceeds the gap that it corrects, so the strength of the absorption near the edge is uncertain. Where that absorption is strong, the index is uncertain too, even at long wavelengths. In a magnet one shift for all transitions is crude, and those within an ion's own shell, which colour many such crystals, are missing. r²SCAN misplaces the f levels of Ce and Gd, so the transitions from or to them are unreliable.", "The remaining notes are on the crystal's structure and ground state.", "The magnetic order is undecided, since the lowest states are too close to rank with confidence.", "The gap depends on the order: in r²SCAN and on the same k-points, another state, with opposed spins and no net moment, has a gap that is 0.13 eV wider."]}, "run_times": {"this_property": ["HSE06 single point with band energies (5 atoms, 81 k-points, bands at 4 k-points, spin-polarised): 82 s on 16 vCPUs (Intel Xeon).", "r²SCAN single point with independent-particle optics, 2 runs (5 atoms, 576 k-points, spin-polarised): 1.7 min (1 k-point for the optics, 32 empty bands) and 14 min (43 empty bands, k·p interpolation between the k-points) on 4 vCPUs (Intel Xeon).", "Together these used 85 vCPU-minutes."]}}